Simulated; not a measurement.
{"material": "Al0.67Sc0.33N with Zn on 2.08% of the cation sites and O on 2.08% of the anion sites, stress-free", "series": ["Wurtzites with 1 Zn on cation sites and 1 O on anion sites, in a cell of 48 formula units, stress-free: the host changes", "Al0.67Sc0.33N with 1 X on cation sites and 1 O on anion sites, in a cell of 48 formula units, stress-free: the element X changes", "Al0.67Sc0.33N with n Zn on cation sites and n O on anion sites, in a cell of 48 formula units, stress-free: the number n changes"], "method": "Plane-wave PAW DFT in our DFT code, with static nuclei, in a neutral periodic cell of 48 formula units, Al31Sc16ZnN47O. Structures were searched with the learned potential PET-MAD, which also proposed the steps, and relaxed on r²SCAN+rVV10's forces at the k-point (¼, ¼, ¼). Values in r²SCAN, PBEsol and LDA are each relaxed again in that functional, on its own lattice, and HSE06's are single points on the r²SCAN+rVV10 structures. Energies, gaps and charges are taken on four k-points that include Γ, after a search for lower electronic states, which also tries spin in the main method, and in the others if the gap is narrow. A gap is between the last filled and the first empty level there, a defect's included. The smooth cutoff is centred at 570 eV, or 510 eV in HSE06. The cell's size and c/a are free, and it keeps its hexagonal shape. The cations are in one fixed quasi-random arrangement. Coordinations are Hoppe's effective ones, with their weighted bond lengths. The dopants' and vacancies' sites aren't searched again in the reversed state, so it can differ in energy. Uniform reversal is a climbing elastic band on which the columns of atoms along c are held in step. The atoms are otherwise free. A barrier is its top over the starting state. That top wasn't tested for a second unstable direction, so a lower way may lie beside it. The polarisation is half the charge that a reversal moves along c, by Berry phases. Those phases, and the images' and the reversed state's energies, are at (¼, ¼, ¼). The steepest slope is the field along c at which the band's own path would run downhill throughout. Nothing is relaxed in a field, so it only estimates the intrinsic coercive field. Real films switch by nuclei and moving walls, at lower fields. The free path holds no atoms, and its barrier depends on the cell's size. It was searched with PET-MAD, on which its way between the saddles rests. The other methods have only the saddle that is highest in the main one.", "known_errors": ["The checks against measurements give mean differences, for r²SCAN+rVV10 unless another method is named. Our marks were set beforehand. A value's is in brackets, and changes between compositions or stresses have to be within 50% of their size, with 80% going the right way.", "The polarisation, against the remanent one of AlScN, AlBN, AlYN, AlGdN, GaScN and ZnMgO films: 7% off on 15 values (mark 10%); the changes are 37% off; 6 of 6 go the right way. This met our marks.", "The steepest slope of a uniform reversal's energy against its polarisation, in stress-free cells, against alloy films' coercive fields: 4.0 times as large on 9 values (mark 50%). This missed our marks. In clamped AlScN it's 6 times. Films switch by nuclei and moving walls.", "That slope's relative changes, against those of coercive fields: the changes are 39% off; 12 of 14 go the right way. This met our marks.", "Barriers have no measured values. Other dopants weren't checked, nor the effects of vacancies.", "VASP's r²SCAN+rVV10 differs by 1% on 6 barriers (of 228 meV per formula unit on average).", "In undoped crystals, on 24 barriers (of 409 meV per formula unit on average), the differences from the RPA are 3% for r²SCAN+rVV10, 4% for r²SCAN, 8% for PBEsol, 4% for LDA and 2% for HSE06.", "The free path is searched twice, the second time harder, and the lower sound one is kept. ", "Our DFT code warns that the Berry phases' mesh is coarse, but 2×2×4 k-points changed 7 polarisations by 0.2% at most.", "Another quasi-random arrangement of the dopants changed 12 uniform barriers by 4% on average, and 19 meV per formula unit at most."], "starting_state": {"r²SCAN+rVV10": {"a_A": 3.267, "c_A": 4.979, "c_over_a": 1.524, "mean_u": 0.3969, "least_and_most_buckling_of_a_column_A": [0.33, 0.61], "volume_per_cation_site_A3": 23.01, "by_element": {"Al": {"coordination": 4.0, "bond_A": 1.905, "bader_charge_e": 2.5}, "Sc": {"coordination": 4.0, "bond_A": 2.073, "bader_charge_e": 1.89}, "Zn": {"coordination": 3.9, "bond_A": 2.039, "bader_charge_e": 1.06}, "N": {"coordination": 3.8, "bond_A": 1.946, "bader_charge_e": -2.28}, "O": {"coordination": 3.9, "bond_A": 1.989, "bader_charge_e": -1.51}}}, "gap_eV": {"r²SCAN+rVV10": 3.56, "HSE06": 4.45}}, "uniform_reversal": {"by the layered hexagonal structure": {"motion": "Each buckled layer flattens, and buckles the other way.", "barrier_meV_per_formula_unit": {"r²SCAN+rVV10": 80.8, "r²SCAN": 89.8, "PBEsol": 53.2, "LDA": 47.2, "HSE06": 79.2}, "polarisation_uC_per_cm2": {"r²SCAN+rVV10": 108.0, "r²SCAN": 109.1, "PBEsol": 105.7, "LDA": 105.6}, "steepest_slope_as_a_field_there_and_back_MV_per_cm": {"r²SCAN+rVV10": [11.7, 11.3], "r²SCAN": [12.7, 12.3], "PBEsol": [8.2, 8.0], "LDA": [7.7, 7.3]}, "reversed_state's_energy_meV_per_formula_unit": {"r²SCAN+rVV10": 6.2, "r²SCAN": 5.8, "PBEsol": 6.2, "LDA": 7.0}, "r²SCAN+rVV10": {"anions'_mean_travel_against_the_cations_A": 1.031, "effective_charge_of_an_anion_over_that_travel_e": -3.01, "images": {"charge_switched_uC_per_cm2": [0.0, 7.8, 17.8, 31.4, 50.2, 75.3, 113.2, 141.9, 167.0, 185.7, 199.2, 208.7, 216.1], "energy_meV_per_formula_unit": [0.0, 5.5, 20.6, 43.2, 65.9, 75.6, 74.3, 80.3, 69.6, 46.7, 25.2, 11.3, 6.2], "largest_force_left_eV_per_A": 0.03}}, "top": {"r²SCAN+rVV10": {"a_A": 3.401, "c_A": 4.4, "c_over_a": 1.294, "mean_u": 0.5302, "least_and_most_buckling_of_a_column_A": [-0.16, -0.09], "volume_per_cation_site_A3": 22.04, "by_element": {"Al": {"coordination": 4.2, "bond_A": 1.947, "bader_charge_e": 2.51}, "Sc": {"coordination": 4.7, "bond_A": 2.104, "bader_charge_e": 1.89}, "Zn": {"coordination": 4.3, "bond_A": 2.063, "bader_charge_e": 1.11}, "N": {"coordination": 4.2, "bond_A": 1.991, "bader_charge_e": -2.29}, "O": {"coordination": 4.2, "bond_A": 2.051, "bader_charge_e": -1.43}}}, "gap_eV": {"r²SCAN+rVV10": 2.07, "HSE06": 2.9}}}}, "lowest_free_path_found": {"search": "PET-MAD relaxed 10 paths, towards 1 reversed state. The one that was kept, by its r²SCAN+rVV10 top, began as the route by the layered hexagonal structure, taken by single columns. It has 18 high summits in PET-MAD, of which r²SCAN+rVV10 refined 1.", "barrier_meV_per_formula_unit": {"r²SCAN+rVV10": 60.7, "r²SCAN": 59.2, "PBEsol": 55.8, "HSE06": 57.3}, "r²SCAN+rVV10": {"barrier_eV_per_cell": 2.91, "barrier_over_the_lowest_uniform_one": 0.75, "columns_at_the_top": {"under a fifth of the way": 9, "on their way": 2, "over four fifths of the way": 13}}, "top": {"r²SCAN+rVV10": {"a_A": 3.3, "c_A": 4.909, "c_over_a": 1.487, "mean_u": 0.5217, "least_and_most_buckling_of_a_column_A": [-0.57, 0.58], "volume_per_cation_site_A3": 23.15, "by_element": {"Al": {"coordination": 3.9, "bond_A": 1.901, "bader_charge_e": 2.5}, "Sc": {"coordination": 4.1, "bond_A": 2.085, "bader_charge_e": 1.9}, "Zn": {"coordination": 3.8, "bond_A": 2.008, "bader_charge_e": 1.1}, "N": {"coordination": 3.7, "bond_A": 1.943, "bader_charge_e": -2.29}, "O": {"coordination": 3.8, "bond_A": 2.011, "bader_charge_e": -1.38}}}, "gap_eV": {"r²SCAN+rVV10": 3.0, "HSE06": 3.86}}}, "changes": {"from": "AlN with Sc on 33.3% of the cation sites, stress-free", "the barrier to uniform reversal by the layered hexagonal structure, in meV per formula unit": {"r²SCAN+rVV10": -1.0, "r²SCAN": -1.4, "PBEsol": 0.5, "LDA": 1.2, "HSE06": -1.1, "methods_agree_on_the_sign": "too close to tell"}, "the barrier on the lowest free path found, in meV per formula unit": {"r²SCAN+rVV10": 0.7, "r²SCAN": 1.1, "PBEsol": -1.1, "HSE06": 0.4, "methods_agree_on_the_sign": "too close to tell among these, but there is no value in LDA"}, "the polarisation that reverses by the layered hexagonal structure, in μC/cm²": {"r²SCAN+rVV10": -2.5, "r²SCAN": -2.2, "PBEsol": -2.7, "LDA": -3.0, "methods_agree_on_the_sign": "yes"}}, "r²SCAN+rVV10_structure_at_the_top_by_the_layered_hexagonal_structure": {"cell_A": [[10.203, 0.0, 0.0], [0.0, 11.781, 0.0], [0.0, 0.0, 8.801]], "fractional_positions": {"Al": "0.9982 0.0113 0.9618; 0.1603 0.2499 0.9618; 0.9974 0.1629 0.2176; 0.9948 0.0069 0.4689; 0.1584 0.2467 0.4694; 0.9944 0.1688 0.7139; 0.1553 0.4153 0.7092; 0.1599 0.9265 0.2177; 0.9916 0.4988 0.4592; 0.9917 0.6665 0.7020; 0.1580 0.9213 0.7123; 0.3288 0.1663 0.2149; 0.5018 0.4133 0.2159; 0.5042 0.2478 0.4609; 0.3343 0.4958 0.9608; 0.5067 0.7440 0.9583; 0.5050 0.9170 0.2183; 0.5087 0.7525 0.4735; 0.5091 0.9148 0.7139; 0.8335 0.2489 0.9590; 0.6721 0.1624 0.2273; 0.6712 0.9980 0.4639; 0.8337 0.2461 0.4728; 0.6716 0.1626 0.7068; 0.8351 0.4161 0.7095; 0.6671 0.5009 0.9610; 0.8390 0.9240 0.2223; 0.6698 0.4978 0.4719; 0.8325 0.7545 0.4600; 0.6768 0.6694 0.7088; 0.8369 0.9193 0.7091", "Sc": "0.1668 0.4089 0.2230; 0.9972 0.4958 0.9703; 0.1623 0.7571 0.9706; 0.1574 0.7547 0.4635; 0.3335 0.9958 0.9691; 0.5061 0.2495 0.9795; 0.3370 0.0001 0.4675; 0.3304 0.1699 0.7198; 0.5090 0.4137 0.7217; 0.3394 0.6680 0.2180; 0.3356 0.4931 0.4735; 0.3343 0.6702 0.7187; 0.6721 0.0003 0.9706; 0.8259 0.4074 0.2236; 0.8318 0.7565 0.9731; 0.6670 0.6656 0.2267", "Zn": "0.9981 0.6714 0.2279", "N": "0.9988 0.0049 0.2360; 0.1617 0.2336 0.2370; 0.9962 0.1669 0.4870; 0.1496 0.4105 0.4827; 0.9968 0.0057 0.7292; 0.1499 0.2549 0.7296; 0.9969 0.1725 0.9787; 0.1744 0.4105 0.9784; 0.9956 0.5025 0.2317; 0.1663 0.7649 0.2264; 0.9834 0.6598 0.4880; 0.1529 0.9285 0.4829; 0.9962 0.5018 0.7281; 0.1501 0.7573 0.7291; 0.1515 0.9290 0.9827; 0.3364 0.0006 0.2290; 0.5009 0.2461 0.2340; 0.3329 0.1795 0.4785; 0.5144 0.4077 0.4828; 0.3347 0.9874 0.7282; 0.5146 0.2398 0.7331; 0.3211 0.1721 0.9849; 0.5027 0.4262 0.9821; 0.3437 0.4909 0.2324; 0.5037 0.7617 0.2409; 0.3428 0.6725 0.4818; 0.5156 0.9130 0.4849; 0.3214 0.4911 0.7306; 0.5176 0.7532 0.7272; 0.3425 0.6616 0.9752; 0.5045 0.9012 0.9830; 0.6682 0.9994 0.2377; 0.8356 0.2343 0.2425; 0.6671 0.1630 0.4767; 0.8323 0.4125 0.4855; 0.6725 0.0004 0.7251; 0.8305 0.2493 0.7240; 0.6814 0.1702 0.9922; 0.8206 0.4086 0.9762; 0.6552 0.4924 0.2408; 0.8350 0.7651 0.2355; 0.6716 0.6657 0.4840; 0.8359 0.9195 0.4809; 0.6821 0.5081 0.7273; 0.8350 0.7559 0.7274; 0.6620 0.6596 0.9792; 0.8484 0.9268 0.9858", "O": "0.9972 0.6658 0.9686"}}, "notes_on_the_results": {"doubts": ["In LDA no saddle was found near the free path's top, so it has no value there."]}, "run_times": ["one route's r²SCAN+rVV10 relaxations and elastic bands in our DFT code, with starts and steps from PET-MAD (96 atoms): 819 s on 8 vCPUs (AMD EPYC 9755).", "a search for paths with PET-MAD, and its r²SCAN+rVV10 saddles in our DFT code, 2 runs (96 atoms): 2,437 to 4,644 s each on 16 vCPUs (AMD EPYC 9755, Intel Xeon 6975P-C).", "r²SCAN+rVV10 single points in our DFT code, with a search for lower electronic states and Bader charges (96 atoms): 815 s on 8 vCPUs (AMD EPYC 9755).", "the phases, bands and saddle relaxed again in r²SCAN, in our DFT code, with steps from PET-MAD (96 atoms): 482 s on 8 vCPUs (AMD EPYC 9755).", "r²SCAN single points in our DFT code, with a search for lower electronic states (96 atoms): 289 s on 8 vCPUs (AMD EPYC 9755).", "the phases, bands and saddle relaxed again in PBEsol, in our DFT code, with steps from PET-MAD (96 atoms): 394 s on 8 vCPUs (AMD EPYC 9755).", "PBEsol single points in our DFT code, with a search for lower electronic states (96 atoms): 116 s on 8 vCPUs (AMD EPYC 9755).", "the phases, bands and saddle relaxed again in LDA, in our DFT code, with steps from PET-MAD (96 atoms): 641 s on 8 vCPUs (AMD EPYC 9755).", "LDA single points in our DFT code, with a search for lower electronic states (96 atoms): 53 s on 8 vCPUs (AMD EPYC 9755).", "HSE06 single points in our DFT code, with a search for lower electronic states (96 atoms): 38 s on one H100.", "r²SCAN+rVV10 single points in our DFT code, with a search for lower electronic states and Berry phases (96 atoms): 459 s on 8 vCPUs (AMD EPYC 9755).", "r²SCAN single points in our DFT code, with a search for lower electronic states and Berry phases (96 atoms): 615 s on 8 vCPUs (AMD EPYC 9755).", "PBEsol single points in our DFT code, with a search for lower electronic states and Berry phases (96 atoms): 143 s on 8 vCPUs (AMD EPYC 9755).", "LDA single points in our DFT code, with a search for lower electronic states and Berry phases (96 atoms): 96 s on 8 vCPUs (AMD EPYC 9755)."]}